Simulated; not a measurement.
{"formula": "Cs2Rb3CuSb2", "space_group": "R-3m", "property": "Bader charges", "method": {"name": "r²SCAN+rVV10, with Bader's analysis of the density", "program": "our DFT code", "known_error": "In our tests on over 100 crystals, our DFT code's and VASP's mean charges of an element differed by 0.01 e in the median, and by about 0.3 e at most, in perchlorates, where our DFT code's match a calculation with all the electrons."}, "notes": ["A Bader charge is not an oxidation state: in a salt it's usually smaller, and in an alloy it also counts how the atoms share the space.", "Our own script averages the atoms' charges, and gives any maximum of the density on a bond between two like atoms of a non-metal or metalloid to those atoms.", "The values leave out spin–orbit coupling.", "The remaining notes are on the crystal's structure and ground state.", "The gap in r²SCAN+rVV10 is typically 20 to 30% too narrow, by our tests."], "structure": {"cell": {"a": 6.247, "c": 28.547}, "sites": [["Cs", "6c", 0, 0, 0.1423], ["Rb", "3a", 0, 0, 0], ["Rb", "6c", 0, 0, 0.2845], ["Cu", "3b", 0, 0, 0.5], ["Sb", "6c", 0, 0, 0.4127]], "relaxed_in": "r²SCAN+rVV10", "starting_structure": "a calculated one from the Open Quantum Materials Database"}, "values": {"mean_charges_e": {"Cs": 0.66, "Rb": 0.7, "Cu": -0.32, "Sb": -1.55}, "mean_basin_volumes_Å3": {"Cs": 39.8, "Rb": 31.7, "Cu": 24.6, "Sb": 61.3}}, "ground_state": {"method": "r²SCAN+rVV10", "program": "our DFT code", "energy_above_hull_meV_per_atom": 11, "magnetic_order": "none"}, "run_times": {"this_property": ["Our DFT code, r²SCAN+rVV10 single point with Bader charges (8 atoms, 196 k-points): 30 s on 4 vCPUs (Intel Xeon)."]}}